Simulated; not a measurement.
{"what": "The passage of one Ag atom through monolayer h-BN with a six-atom hole (one ring) whose 6 rim atoms each carry one H.", "series": ["Metals through monolayer h-BN with a six-atom hole (one ring) whose 6 rim atoms each carry one H (the metal changes)", "Ag through openings in monolayer h-BN (the opening changes)", "Ag through sheets with a six-atom hole (one ring) whose 6 rim atoms each carry one H (the sheet changes)"], "method": "Plane-wave PAW DFT in our DFT code, with a smooth cutoff about 510 eV, Gaussian smearing of 0.01 eV, a dipole correction and a search for lower electronic states at each minimum and top. Structures, and every value that names no other method, are from r²SCAN+rVV10 on Γ alone, at its own lattice constant. The values of HSE06+rVV10, rev-vdW-DF2, RPBE are single points at those structures, and not their own minima or saddles. HSE06's rVV10 has our DFT code's own fitted damping. RPBE has no dispersion. The periodic cell is neutral, with one guest, and the sheet free-standing, with no substrate, metal film or field. Energies are static, with no zero-point or thermal terms, and with collinear spin and no spin–orbit coupling.", "search": "The learned potential PET-MAD-S 1.6 proposed the structures: it dropped the atom on up to ten spots of each face (or of one, where they're alike) and put it at 16 random places in the sheet, all within 3.5 Å of the defect's middle, and relaxed 9 ways through, of which 1 had its minima relaxed in DFT. The minima and tops given here were then relaxed in r²SCAN+rVV10, with every atom free and the cell fixed, the tops by a climbing elastic band. The atom was also dropped into the widest channel in r²SCAN+rVV10 itself. The path is the lowest over all those hops, which may be joined through copies by symmetry. Hops that looked far lower than the highest weren't climbed. No path was tried on which the atom stays behind in place of one of the sheet's, so a lower route may exist.", "lab_check": "The barriers are unchecked, as we found no measured one for a metal's passage through a known opening. Against related measurements, mostly on supported sheets or bulk crystals, r²SCAN+rVV10 missed two of our marks. Taking a top under the free atom's energy plus 0.3 eV as passable, it gave 4 of 5 reported outcomes (3 of them inferred with DFT's help), but not the only one that was blocked, Au at bilayer silica. For K on graphene it gave a binding 46% (0.46 eV) stronger, and a height just over 7% lower, than those on graphite, against marks of 25% and 7%. It met our marks on 6 bond lengths in graphene's holes (1.2% off on average; 4 are EXAFS fits of N-doped carbon powders) and on adatoms' sites and magnetism (5 of 6 right, but not Co's site).", "known_errors": "The search can miss a lower path or minimum. A second one, with other random starts and twice the effort, moved 5 of 58 random cases' barriers by over 0.1 eV: one down by 0.4 eV (53%), and four up by 8 to 14%. Another learned potential led DFT to a barrier over 0.1 eV lower in 2 of 27 (by 4 to 5%), and to such a deeper minimum in 1 of 28 (by 7% of its binding). Cells about twice as large moved 10 barriers by 0.05 eV on average (1.5% of their mean, but 45% of the smallest), and their binding energies by up to 7%, though the cases that depend most on the k-mesh weren't among them. In 4 cases VASP, on the same structures, differed by up to 0.02 eV in the barrier (at most 8%) and up to 0.13 eV in the binding energy (29% of that one).", "definitions": "A minimum counts if the guest has pulled none of the sheet's atoms from its place and lies within 4.3 Å of the defect's axis, or else only where no other was found. A landing is the lowest such one that an atom dropped from that side relaxed into, which can lie within the sheet, or at which the proposed paths stopped at over 0.5 Å from the middle on that side, if the way from there has the same top. A barrier is the path's top over that landing, so it leaves out the energy to get away again afterwards. The binding energy is the free atom's and the empty sheet's, less that of the deepest minimum that counts, which needn't lie on the path. A height is over the sheet's middle plane, as that lies about the atom. The solid metal is fcc Ag.", "empty_sheet": {"cell": "B33N33H6", "unstrained_lattice_constant_A": 2.499, "faces_are_alike": true, "widest_straight_channel_radius_to_the_nuclei_A": 1.73, "buckling_A": 0.03, "cell_moment_muB": {"r²SCAN+rVV10": 0.0, "HSE06+rVV10": 0.0, "rev-vdW-DF2": 0.0, "RPBE": 0.0}, "highest_filled_and_lowest_empty_level_from_the_upper_vacuum_eV": {"r²SCAN+rVV10": [-6.09, -1.19], "HSE06+rVV10": [-6.64, -1.07]}, "about": "This is the lowest form that was found from starts near the plain cut. One whose atoms have hopped to other sites could be lower.", "largest_move_as_the_opening_relaxed_A": 0.18}, "free_atom_moment_muB": {"r²SCAN+rVV10": 1.0, "HSE06+rVV10": 1.0, "rev-vdW-DF2": 1.0, "RPBE": 1.0}, "energies": {"barrier_from_above_eV": {"r²SCAN+rVV10": 0.87, "HSE06+rVV10": 1.06, "rev-vdW-DF2": 0.86, "RPBE": 0.96}, "binding_energy_eV": {"r²SCAN+rVV10": 0.37, "HSE06+rVV10": 0.21, "rev-vdW-DF2": 0.22, "RPBE": -0.19}, "top_over_the_free_atom_eV": {"r²SCAN+rVV10": 0.5, "HSE06+rVV10": 0.85, "rev-vdW-DF2": 0.64, "RPBE": 1.15}, "deepest_minimum_over_the_solid_metal_eV": {"r²SCAN+rVV10": 2.79}, "top_over_the_solid_metal_eV": {"r²SCAN+rVV10": 3.66}, "deepest_minimum_over_an_adatom_on_the_perfect_sheet_eV": {"r²SCAN+rVV10": -0.08, "HSE06+rVV10": -0.03, "rev-vdW-DF2": -0.05, "RPBE": -0.04}, "top_over_an_adatom_on_the_perfect_sheet_eV": {"r²SCAN+rVV10": 0.79, "HSE06+rVV10": 1.02, "rev-vdW-DF2": 0.81, "RPBE": 0.92}}, "agreement": {"barrier_from_above": "The 4 functionals span 0.20 eV (23% of r²SCAN+rVV10's value), and agree on the sign.", "binding_energy": "The 4 functionals span 0.56 eV (151% of r²SCAN+rVV10's value), and differ in sign.", "top_over_the_free_atom": "The 4 functionals span 0.65 eV (130% of r²SCAN+rVV10's value), and agree on the sign."}, "rates": {"about": "log₁₀ of the passages a second of an atom at the upper landing, by Arrhenius's law with an assumed, and not calculated, attempt frequency of 10¹³ per second. It leaves out getting away on the far side, and the atom's leaving by easier ways.", "at_100_C": {"r²SCAN+rVV10": 1.2, "HSE06+rVV10": -1.3, "rev-vdW-DF2": 1.4, "RPBE": 0.0, "spread_in_decades": 2.7}, "at_400_C": {"r²SCAN+rVV10": 6.5, "HSE06+rVV10": 5.1, "rev-vdW-DF2": 6.6, "RPBE": 5.8, "spread_in_decades": 1.5}}, "landing_from_above": {"height_A": 2.11, "nearest_neighbours_A": {"H": [2.41], "B": [2.64]}, "guest_hirshfeld_moment_muB": 0.77, "guest_bader_charge_e": 0.04, "largest_move_of_a_sheet_atom_A": 0.45, "cell_moment_muB": {"r²SCAN+rVV10": 1.0, "HSE06+rVV10": 1.0, "rev-vdW-DF2": 1.0, "RPBE": 1.0}, "highest_filled_and_lowest_empty_level_from_the_upper_vacuum_eV": {"r²SCAN+rVV10": [-4.52, -3.38], "HSE06+rVV10": [-4.57, -3.11]}}, "top_of_the_path": {"height_A": 0.31, "nearest_neighbours_A": {"H": [2.1, 2.1, 2.13, 2.13, 2.19]}, "guest_hirshfeld_moment_muB": 0.47, "guest_bader_charge_e": 0.09, "largest_move_of_a_sheet_atom_A": 1.27, "cell_moment_muB": {"r²SCAN+rVV10": 1.0, "HSE06+rVV10": 1.0, "rev-vdW-DF2": 1.0, "RPBE": 1.0}, "highest_filled_and_lowest_empty_level_from_the_upper_vacuum_eV": {"r²SCAN+rVV10": [-3.53, -2.75], "HSE06+rVV10": [-3.72, -2.48]}, "energy_of_bending_the_sheet_alone_eV": 0.52}, "path": {"about": "From above to below, in r²SCAN+rVV10. Energies count from the landing from above, and the images' include the smearing's entropy.", "steps": [{"minimum_eV": 0.0, "height_A": 2.11, "nearest_neighbours_A": {"H": [2.41], "B": [2.64]}}, {"hop": "climbed", "top_eV": 0.87, "images_height_A": [2.11, 1.93, 1.43, 0.31, -1.12, -1.75, -1.88, -2.02, -2.11], "images_eV": [0.0, 0.05, 0.34, 0.87, 0.32, 0.08, 0.04, 0.0, 0.0], "images_cell_moment_muB": [1.0, 1.0, 1.0, 1.0, 1.0, 1.0, 1.0, 1.0, 1.0]}, {"minimum_eV": 0.0, "height_A": -2.11, "nearest_neighbours_A": {"H": [2.41], "B": [2.64]}}], "crosses_this_far_from_the_axis_A": 0.1}, "structures": {"about": "Cartesian positions in Å, from r²SCAN+rVV10, of the guest and of 24 of the sheet's atoms about its way.", "cell": [[14.996, 0.0, 0.0], [-7.498, 12.987, 0.0], [0.0, 0.0, 14.0]], "empty": ["B -1.25 3.62 0.00", "N 0.00 2.95 0.00", "B 2.51 -2.89 0.01", "N 2.56 -1.48 0.01", "B 2.53 1.46 0.01", "N 3.75 0.73 0.01", "B 1.25 3.62 0.00", "N 2.51 2.89 0.01", "B 3.76 -0.72 0.01", "N -3.75 0.73 -0.01", "B -2.51 -2.89 -0.01", "N -1.25 -3.62 -0.01", "B -3.76 -0.72 -0.01", "N -2.56 -1.48 -0.02", "B -2.53 1.46 -0.01", "N -2.51 2.89 0.00", "B 0.00 -2.92 0.00", "N 1.25 -3.62 0.00", "H 0.00 -1.73 -0.01", "H -1.69 -0.97 -0.02", "H -1.50 0.86 -0.01", "H 0.00 1.95 0.01", "H 1.50 0.86 0.01", "H 1.69 -0.97 0.02"], "landing_from_above": ["Ag -0.02 -1.40 1.93", "B -1.25 3.62 0.13", "N 0.00 2.95 0.19", "B 2.51 -2.89 -0.13", "N 2.56 -1.47 -0.15", "B 2.53 1.46 0.07", "N 3.75 0.73 0.01", "B 1.25 3.62 0.14", "N 2.51 2.89 0.11", "B 3.76 -0.72 -0.05", "N -3.75 0.73 -0.01", "B -2.51 -2.89 -0.15", "N -1.25 -3.62 -0.17", "B -3.76 -0.72 -0.07", "N -2.56 -1.47 -0.19", "B -2.53 1.46 0.04", "N -2.51 2.89 0.10", "B 0.00 -2.92 -0.22", "N 1.25 -3.62 -0.15", "H 0.00 -1.74 -0.46", "H -1.70 -0.96 -0.26", "H -1.49 0.86 0.05", "H 0.00 1.95 0.22", "H 1.49 0.86 0.08", "H 1.70 -0.96 -0.22"], "top_of_the_path": ["Ag 0.00 -0.09 0.29", "B -1.26 3.64 0.50", "N 0.00 3.01 0.72", "B 2.52 -2.90 -0.40", "N 2.59 -1.47 -0.42", "B 2.60 1.47 0.53", "N 3.75 0.72 0.11", "B 1.26 3.64 0.50", "N 2.52 2.89 0.43", "B 3.76 -0.72 -0.11", "N -3.75 0.72 0.11", "B -2.52 -2.90 -0.40", "N -1.26 -3.63 -0.50", "B -3.76 -0.72 -0.11", "N -2.59 -1.47 -0.42", "B -2.60 1.47 0.53", "N -2.52 2.89 0.43", "B 0.00 -2.98 -0.76", "N 1.26 -3.63 -0.51", "H 0.00 -1.88 -1.26", "H -1.74 -0.95 -0.59", "H -1.70 0.86 1.07", "H 0.00 2.01 0.89", "H 1.70 0.86 1.07", "H 1.74 -0.95 -0.59"]}, "run_times": ["relaxation with r²SCAN+rVV10 in our DFT code (2 atoms): 4 s on 8 vCPUs (AMD EPYC).", "starting structures, relaxed by the learned potential PET-MAD-S 1.6 (72 atoms): 82 s on 4 vCPUs (AMD EPYC).", "r²SCAN+rVV10 relaxations in our DFT code, with searches for lower electronic states, 9 runs (72 to 73 atoms): 33 to 113 s each on 16 vCPUs (AMD EPYC).", "a search for resting places and paths, by the learned potential PET-MAD-S 1.6 (73 atoms): 243 s on 8 vCPUs (AMD EPYC).", "r²SCAN+rVV10 climbing elastic band in our DFT code, with a search for lower electronic states at its top (73 atoms): 356 s on 16 vCPUs (AMD EPYC).", "single points in our DFT code, with searches for lower electronic states, by r²SCAN+rVV10, rev-vdW-DF2, RPBE, 4 runs (1 to 73 atoms): 39 to 105 s each on 16 vCPUs (AMD EPYC).", "HSE06+rVV10 single point in our DFT code, started from r²SCAN+rVV10's, with searches for lower electronic states, 4 runs (1 to 73 atoms): 16 to 23 s each on one H200.", "single points in our DFT code, with searches for lower electronic states, by r²SCAN+rVV10 (72 atoms): 17 s on 16 vCPUs (AMD EPYC).", "r²SCAN+rVV10 relaxation of the solid metal in our DFT code (1 atoms): 7 s on 8 vCPUs (AMD EPYC)."]}